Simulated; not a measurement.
{"material": "amorphous Ta₈₄Zr₁₆ oxide", "nominal_atomic_percent": {"O": 70.76, "Ta": 24.56, "Zr": 4.68}, "how_its_cells_were_made": "The learned potential PET-MAD-S 1.6 cooled 6 melts of about 98 atoms (starting temperature 4200 to 4500 K) at 92 to 99 K/ps, with its pressure corrected to DFT's, to 45% of their starting temperature, and then to 300 K in a few ps. VASP, in r²SCAN+rVV10 without spin, then relaxed each glass's atoms and volume at 0 K. Springs kept the hot anions from pairing. So fast a quench leaves more disorder than a real glass has, and the composition may really crystallise or unmix.", "cell": "Number 2 of 6. One cell's values scatter about the glass's.", "atoms_in_the_cell": {"O": 68, "Ta": 24, "Zr": 4}, "structure": {"method": "A learned potential's quench, last relaxed in r²SCAN+rVV10 by our DFT code.", "cubic_cell_side_angstrom": 10.876, "positions_angstrom": {"O": [[9.06, 10.75, 0.48], [2.89, 2.03, 0.61], [0.44, 1.42, 7.42], [1.55, 9.13, 3.88], [6.95, 3.08, 7.76], [4.72, 6.48, 9.51], [8.14, 4.72, 9.6], [5.46, 1.68, 10.23], [4.44, 0.86, 2.46], [6.74, 6.14, 8.06], [2.15, 0.95, 4.14], [7.9, 7.1, 0.19], [4.79, 0.25, 5.17], [10.83, 6.62, 9.19], [0.49, 3.74, 9.06], [3.03, 5.39, 2.68], [9.1, 4.96, 3.4], [3.63, 8.91, 5.82], [4.53, 6.97, 1.1], [1.29, 10.21, 9.55], [2.29, 2.93, 6.3], [6.72, 1.63, 1.67], [4.59, 4.39, 7.8], [6.86, 5.19, 1.85], [4.7, 4.18, 0.29], [9.67, 9.4, 3.34], [7.26, 3.04, 3.99], [7.65, 0.72, 7.15], [5.82, 8.68, 10.16], [1.07, 7.02, 2.04], [2.63, 0.16, 7.14], [4.95, 3.34, 2.61], [3.62, 9.68, 0.9], [1.22, 10.52, 1.61], [7.37, 5.17, 5.72], [8.79, 9.21, 5.73], [6.65, 8.16, 4.52], [2.15, 4.85, 10.78], [5.46, 5.9, 3.78], [0.13, 1.54, 10.62], [8.87, 3.54, 1.29], [2.98, 3.03, 9.11], [7.29, 9.26, 1.9], [9.84, 10.05, 8.27], [3.86, 8.64, 8.52], [1.18, 5.91, 6.4], [0.2, 10.74, 5.65], [10.59, 2.56, 4.61], [10.81, 7.11, 4.56], [7.33, 10.57, 9.38], [2.41, 5.88, 8.44], [9.61, 4.84, 7.21], [4.2, 8.76, 3.38], [4.91, 2.81, 5.52], [0.66, 3.38, 1.46], [3.0, 6.69, 4.87], [4.97, 1.19, 7.78], [10.3, 8.63, 0.15], [8.13, 2.11, 10.04], [0.79, 4.57, 3.74], [9.69, 1.6, 2.47], [7.19, 0.26, 4.05], [4.86, 7.05, 6.64], [1.05, 8.69, 6.78], [6.06, 9.41, 7.19], [2.16, 7.63, 10.49], [10.12, 5.67, 0.72], [7.76, 8.28, 8.58]], "Ta": [[7.31, 4.83, 3.88], [0.4, 5.29, 8.0], [3.99, 2.78, 7.12], [4.82, 7.61, 4.68], [3.95, 8.28, 10.67], [0.18, 10.57, 0.16], [1.45, 3.02, 10.59], [10.29, 3.43, 2.84], [0.78, 10.49, 7.7], [8.44, 1.67, 1.01], [3.66, 4.88, 9.49], [4.37, 10.37, 6.76], [7.77, 4.72, 7.58], [4.69, 5.3, 2.0], [5.81, 7.74, 8.32], [6.83, 1.44, 8.84], [0.46, 7.07, 0.21], [8.29, 5.31, 0.44], [8.16, 9.82, 7.42], [1.46, 6.23, 3.73], [1.06, 1.65, 5.48], [10.84, 8.98, 4.78], [7.78, 9.47, 3.68], [4.71, 2.19, 1.0]], "Zr": [[2.64, 7.32, 6.9], [7.81, 9.06, 10.78], [2.91, 10.31, 2.83], [5.68, 1.7, 3.95]]}}, "density": {"method": "The volume that VASP's r²SCAN+rVV10 gave after the learned potential's quench.", "known_error": "It was 4% from the measured density (root mean square) in 45 oxide glasses and dense films.", "g_per_cm3": 7.48}, "thermal_conductivity": {"method": "Calculated by the harmonic theory of Allen and Feldman, in r²SCAN+rVV10 without spin, by our plane-wave PAW DFT code. That relaxed the cell's atoms again at its volume, to 0.003 eV/Å, and found its force constants by perturbation theory, at 500 eV and Γ. They were interpolated to 4×4×4 wavevectors, with the long-ranged forces of the Born charges. A mode's diffusivity sums its couplings to the others by the heat flux, and we gave that sum's delta function a Gaussian's standard deviation of 1.1 meV, which is four spacings of the lower half of the modes. The modes have Bose–Einstein statistics, and the structure is frozen at every temperature. Anharmonicity, the long free paths of sound waves, any electrons' heat and a film's interfaces are left out.", "known_error": "It usually reads low, and it failed its check on films. For about 55 bulk oxide glasses at room temperature, it gave a median 0.8 of the measured value, and 0.65 to 1.1 for eight in ten. About a quarter of those were measured as diffusivities, which we multiplied by our own heat capacities. For 19 oxide and nitride films the median was 0.8 too, but that range was 0.5 to 1.6, and it predicted the changes between one laboratory's films no better than assuming none. In–Zn and In–Ga–Zn oxides read 0.45 to 0.75, and no oxide of Hf or Zr could be checked. Other temperatures are nearly unchecked, and the cold values can be much lower still, as Si₃N₄'s was at 100 K.", "cautions": ["Some of these results are doubtful; see the notes after them."], "at_300_k_w_per_m_k": 0.747, "along_x_y_and_z_at_300_k_w_per_m_k": [0.791, 0.682, 0.768], "by_temperature_w_per_m_k": {"100 K": 0.395, "150 K": 0.53, "200 K": 0.626, "250 K": 0.695, "300 K": 0.747, "400 K": 0.815, "500 K": 0.856, "600 K": 0.881}, "notes_on_the_results": {"cautions": ["In this cell, some interpolated modes away from Γ are imaginary, and are left out."]}}, "dielectric_response": {"method": "Perturbation theory in r²SCAN+rVV10 by our DFT code, on a shifted 2×2×2 mesh, with the ions' part from the harmonic modes at Γ. One soft mode can dominate that part in a cell.", "known_error": "These weren't themselves checked against measurements. In 356 oxide cells both constants were a median 2% above those of a method in VASP, whose static constant erred by about 25% against measured oxides. That one was 1.6 to 1.8 times too high for five of nine films with much La or Zr, and only 0.4 to 0.6 of the four highest measured constants, those of Nb₂O₅, SrTa₂O₆, LaLuO₃ and a bismuth borate.", "electronic_dielectric_constant": 4.43, "static_dielectric_constant": 19.9, "mean_born_charges_e": {"O": -2.51, "Ta": 6.14, "Zr": 5.88}}, "run_times": ["r²SCAN+rVV10 relaxation, perturbation theory with a field and Allen–Feldman sums in our DFT code (96 atoms): 482 s on 16 vCPUs (AMD EPYC)."]}